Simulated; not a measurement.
{"formula": "IrSbS4", "space_group": "C2/m", "property": "Seebeck coefficient against doping and temperature", "of": {"carriers": "holes"}, "method": {"name": "Boltzmann equation at a constant relaxation time, on r²SCAN's bands with spin–orbit coupling and without rVV10", "program": "The DFT code and BoltzTraP2 26.3.1", "known_error": "In our only tests with gaps over 1 eV in r²SCAN, on three oxides and TiCoSb, whose gaps reach 2.2 eV, it fell short of all 14 measured coefficients, typically by a third."}, "notes": ["BoltzTraP2 interpolated the bands from 624 k-points that symmetry leaves distinct, and misses further points near the edges by about 1 meV.", "Each mass is that of one parabolic band with as many holes and the same conductivity or Seebeck coefficient. Those are of the holes alone, and count the undoped crystal's own among them.", "The values without an axis are for grains of all orientations side by side. In so low a symmetry the axes are the conductivity's principal ones, which are found anew at each doping and temperature.", "While one sign of carrier conducts, the coefficient depends on how the relaxation time changes with energy, and not on its length. The second set of values has scattering in proportion to the density of states, which in doped crystals missed measurements by more, nearly always falling short, and sometimes had the wrong sign.", "Doping only moves the Fermi level in the static crystal's bands, which is crude at 10²¹ per cm³. Phonon drag and polarons are left out, and whether the crystal can be so doped or so heated isn't calculated.", "The remaining notes are on the crystal's structure and ground state.", "The gap in r²SCAN+rVV10 is typically 20 to 30% too narrow, by our tests."], "caution": "Some of these results are doubtful; see the notes after them.", "structure": {"cell": {"a": 12.655, "b": 3.603, "c": 6.203, "beta": 117.77}, "sites": [["Ir", "2a", 0, 0, 0], ["Sb", "2d", 0, 0.5, 0.5], ["S", "4i", 0.1238, 0, 0.8083], ["S", "4i", 0.3874, 0, 0.7421]], "relaxed_in": "r²SCAN+rVV10", "starting_structure": "a calculated one from the Alexandria database"}, "values": {"net_doping_per_cm3": [1e+18, 1e+19, 1e+20, 1e+21], "seebeck_coefficient_microvolt_per_K": {"300 K": [685, 487, 291, 113], "600 K": [760, 561, 363, 170], "900 K": [669, 595, 399, 202]}, "seebeck_coefficient_with_scattering_by_density_of_states_microvolt_per_K": {"300 K": [618, 421, 233, 80], "600 K": [717, 519, 322, 139], "900 K": [378, 561, 370, 178]}, "seebeck_coefficient_by_axis_microvolt_per_K": {"best conducting": {"300 K": [697, 499, 302, 120], "600 K": [768, 569, 371, 176], "900 K": [705, 600, 403, 204]}, "second": {"300 K": [666, 468, 273, 94], "600 K": [737, 538, 341, 148], "900 K": [583, 578, 383, 189]}, "third": {"300 K": [666, 469, 276, 112], "600 K": [759, 561, 364, 173], "900 K": [623, 601, 405, 209]}}, "conductivity_over_relaxation_time_1e18_per_ohm_m_s": {"300 K": [0.027, 0.27, 2.7, 24], "600 K": [0.023, 0.23, 2.2, 21], "900 K": [0.022, 0.19, 1.9, 18]}, "conductivity_over_relaxation_time_by_axis_1e18_per_ohm_m_s": {"best conducting": {"300 K": [0.05, 0.5, 5.0, 48], "600 K": [0.045, 0.45, 4.5, 43], "900 K": [0.045, 0.39, 3.9, 37]}, "second": {"300 K": [0.023, 0.23, 2.2, 18], "600 K": [0.016, 0.16, 1.6, 13], "900 K": [0.015, 0.12, 1.2, 11]}, "third": {"300 K": [0.0089, 0.088, 0.85, 7.0], "600 K": [0.0069, 0.069, 0.68, 6.2], "900 K": [0.0071, 0.059, 0.59, 5.5]}}, "undoped_seebeck_coefficient_microvolt_per_K": {"600 K": -15, "900 K": 50}, "undoped_seebeck_coefficient_with_scattering_by_density_of_states_microvolt_per_K": {"600 K": -786, "900 K": -400}, "undoped_seebeck_coefficient_by_axis_microvolt_per_K": {"best conducting": {"600 K": 184, "900 K": 196}, "second": {"600 K": -286, "900 K": -179}, "third": {"600 K": -266, "900 K": -115}}, "undoped_conductivity_over_relaxation_time_1e18_per_ohm_m_s": {"600 K": 0.00012, "900 K": 0.011}, "undoped_conductivity_over_relaxation_time_by_axis_1e18_per_ohm_m_s": {"best conducting": {"600 K": 0.00021, "900 K": 0.02}, "second": {"600 K": 0.00011, "900 K": 0.0095}, "third": {"600 K": 4.8e-05, "900 K": 0.0043}}, "undoped_carriers_of_each_sign_per_cm3": {"600 K": 2600000000000000.0, "900 K": 3e+17}, "fermi_level_below_the_valence_band_top_eV": {"300 K": [-0.14, -0.08, -0.01, 0.07], "600 K": [-0.34, -0.22, -0.1, 0.04], "900 K": [-0.55, -0.38, -0.2, 0.0]}, "conductivity_mass_in_electron_masses": {"300 K": [1.0, 1.0, 1.1, 1.2], "600 K": [1.2, 1.2, 1.3, 1.4], "900 K": [1.5, 1.5, 1.5, 1.6]}, "seebeck_mass_in_electron_masses": {"300 K": [4.4, 4.4, 4.4, 4.2], "600 K": [3.9, 3.9, 3.9, 3.7], "900 K": [3.5, 3.4, 3.4, 3.2]}, "highest_power_factor_over_relaxation_time_1e10_W_per_m_K2_s": {"300 K": 34, "600 K": 60, "900 K": 72}, "doping_at_that_power_factor_per_cm3": {"300 K": 5e+20, "600 K": 9e+20, "900 K": 1e+21}, "seebeck_coefficient_at_that_power_factor_microvolt_per_K": {"300 K": 157, "600 K": 176, "900 K": 202}, "gap_of_these_bands_eV": 1.2}, "ground_state": {"method": "r²SCAN+rVV10", "program": "dft", "energy_above_hull_meV_per_atom": 0, "magnetic_order": "none"}, "notes_on_the_results": {"notes": ["The undoped crystal's own electrons and holes change the coefficient by 10 μV/K or more up to 10¹⁸ per cm³ at 900 K, and the second set's often at heavier doping and lower temperature too. Those values hang on the gap, and on giving electrons and holes the same relaxation time. r²SCAN usually makes a gap too narrow. HSE06 gives these bands a gap of 1.78 eV.", "The bands have a gap of 1.20 eV, against a gap of 1.21 eV without spin–orbit coupling.", "Within 0.3 eV of their top, the valence bands have maxima at a point near k = (0.99, 0.27, −0.5) (2 valleys), at a point near k = (0.16, 0.21, 0.42) (2 valleys, 0.01 eV lower) and at the zone-boundary point k = (1, 0, 0) (one valley, 0.11 eV lower). Here k is in the reciprocal axes of the conventional cell. Valleys with a barrier of under 15 meV between them count as one.", "The undoped values hang on the gap, and the coefficient above all on the assumption that electrons and holes have the same relaxation time. At 900 K the two sets disagree even in its sign, so the bands alone don't settle it. At 600 K they hold only for a perfect crystal, since a real one's defects can outnumber so few carriers. At 600 K the coefficient can be tens of μV/K off, since the sums count no state over 18 kT from the Fermi level. At 300 K the gap is too wide for the sums to give them.", "The highest power factor is sought among the dopings of 10¹⁷ to 10²¹ per cm³ that give the coefficient the carriers' own sign, and leave the Fermi level within 0.5 eV of the gap. At 900 K it is still rising at one of those limits."]}, "run_times": {"this_property": ["r²SCAN single point, 2 runs (6 atoms): 6 s (80 k-points) and 11 s (324 k-points) on 4 vCPUs (AMD EPYC).", "r²SCAN single point with band energies, 3 runs (6 atoms, 80 k-points): from 6 s (bands at 15 k-points) to 12 s (bands at 159 k-points) on 4 vCPUs (AMD EPYC), summing to 25 s.", "r²SCAN+SOC single point with band energies, 3 runs (6 atoms, 80 k-points): from 13 s (bands at 95 k-points) to 32 s (bands at 305 k-points) on 16 vCPUs (Intel Xeon), summing to 64 s.", "BoltzTraP2, band interpolation and Boltzmann transport (6 atoms, 6 bands, 624 irreducible k-points): 9 s on 4 vCPUs (AMD EPYC).", "BoltzTraP2, band interpolation and search for valleys (6 atoms, 6 bands, 624 irreducible k-points): 6 s on 4 vCPUs (AMD EPYC).", "Together these used 21 vCPU-minutes."]}}